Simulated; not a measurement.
{"formula": "C8H8N18O8", "space_group": "P-1", "property": "electric field gradients and quadrupole couplings", "method": {"name": "r²SCAN+rVV10", "program": "dft", "known_error": "In our tests on 74 crystals, 83 quadrupole couplings of various elements lay typically 10% from the measured ones, and within 25% four times in five, though small ones can be far off."}, "notes": ["The gradients are for atoms at rest. Vzz is the tensor's principal value of largest size. A coupling is the size of eQVzz/h, for the isotope's tabulated quadrupole moment Q (Stone, IAEA, INDC(NDS)-0833, 2021). A site's number counts its element's sites in the structure's order.", "Our tests had no ²H, and no ¹⁴N in a molecule. Where water or a CH₃, NH₃ or NH₄ group turns, a measured coupling is an average, and can be far smaller."], "caution": "Some of these results are doubtful; see the notes after them.", "structure": {"cell": {"a": 7.411, "b": 7.641, "c": 7.954, "alpha": 75.36, "beta": 76, "gamma": 74.8}, "sites": [["C", "2i", 0.0117, 0.4642, 0.4218], ["C", "2i", 0.1117, 0.3268, 0.2147], ["C", "2i", 0.2656, 0.9012, 0.5749], ["C", "2i", 0.3593, 0.7671, 0.3618], ["H", "2i", 0.0276, 0.0595, 0.6844], ["H", "2i", 0.2103, 0.9922, 0.8058], ["H", "2i", 0.2635, 0.4226, 0.6496], ["H", "2i", 0.4656, 0.2171, 0.3364], ["O", "2i", 0.1781, 0.1828, 0.9813], ["O", "2i", 0.2256, 0.761, 0.1346], ["O", "2i", 0.399, 0.1421, 0.1328], ["O", "2i", 0.5037, 0.5819, 0.1625], ["N", "2i", 0.0646, 0.5916, 0.8073], ["N", "2i", 0.1264, 0.5029, 0.6735], ["N", "2i", 0.1673, 0.3554, 0.3517], ["N", "2i", 0.167, 1.0058, 0.6913], ["N", "2i", 0.2068, 0.8808, 0.4352], ["N", "2i", 0.2381, 0.2092, 0.1006], ["N", "2i", 0.3639, 0.699, 0.2077], ["N", "2i", 0.4469, 0.8013, 0.5763], ["N", "2i", 0.4922, 0.2864, 0.5608]], "relaxed_in": "r²SCAN+rVV10", "starting_structure": "a measured one from the Crystallography Open Database"}, "values": {"sites": {"C1": {"Vzz_1e21_V_per_m2": -1.37, "asymmetry": 0.02}, "C2": {"Vzz_1e21_V_per_m2": 1.3, "asymmetry": 0.04}, "C3": {"Vzz_1e21_V_per_m2": -1.58, "asymmetry": 0.61}, "C4": {"Vzz_1e21_V_per_m2": 1.26, "asymmetry": 0.34}, "H1": {"Vzz_1e21_V_per_m2": 3.29, "asymmetry": 0.15, "isotope": "2H", "quadrupole_coupling_size_MHz": 0.227, "highest_NQR_line_MHz": 0.179}, "H2": {"Vzz_1e21_V_per_m2": 3.62, "asymmetry": 0.18, "isotope": "2H", "quadrupole_coupling_size_MHz": 0.25, "highest_NQR_line_MHz": 0.199}, "H3": {"Vzz_1e21_V_per_m2": 2.42, "asymmetry": 0.16, "isotope": "2H", "quadrupole_coupling_size_MHz": 0.167, "highest_NQR_line_MHz": 0.132}, "H4": {"Vzz_1e21_V_per_m2": 3.1, "asymmetry": 0.15, "isotope": "2H", "quadrupole_coupling_size_MHz": 0.214, "highest_NQR_line_MHz": 0.169}, "O1": {"Vzz_1e21_V_per_m2": -22.7, "asymmetry": 0.62, "isotope": "17O", "quadrupole_coupling_size_MHz": 14.0, "highest_NQR_line_MHz": 3.96}, "O2": {"Vzz_1e21_V_per_m2": -22.4, "asymmetry": 0.65, "isotope": "17O", "quadrupole_coupling_size_MHz": 13.9, "highest_NQR_line_MHz": 3.9}, "O3": {"Vzz_1e21_V_per_m2": -21.7, "asymmetry": 0.73, "isotope": "17O", "quadrupole_coupling_size_MHz": 13.4, "highest_NQR_line_MHz": 3.71}, "O4": {"Vzz_1e21_V_per_m2": -22.4, "asymmetry": 0.66, "isotope": "17O", "quadrupole_coupling_size_MHz": 13.9, "highest_NQR_line_MHz": 3.89}, "N1": {"Vzz_1e21_V_per_m2": -9.84, "asymmetry": 0.41, "Vzz_axis": "at 36° to its shortest bond (to C)", "isotope": "14N", "quadrupole_coupling_size_MHz": 4.86, "highest_NQR_line_MHz": 4.15}, "N2": {"Vzz_1e21_V_per_m2": 5.41, "asymmetry": 0.59, "Vzz_axis": "at 76° to the line to its nearest atom, an H", "isotope": "14N", "quadrupole_coupling_size_MHz": 2.67, "highest_NQR_line_MHz": 2.4}, "N3": {"Vzz_1e21_V_per_m2": -7.84, "asymmetry": 0.11, "Vzz_axis": "at 51° to its shortest bond (to C)", "isotope": "14N", "quadrupole_coupling_size_MHz": 3.88, "highest_NQR_line_MHz": 3.01}, "N4": {"Vzz_1e21_V_per_m2": -8.56, "asymmetry": 0.37, "Vzz_axis": "at 84° to the line to its nearest atom, an H", "isotope": "14N", "quadrupole_coupling_size_MHz": 4.23, "highest_NQR_line_MHz": 3.56}, "N5": {"Vzz_1e21_V_per_m2": -6.14, "asymmetry": 0.84, "Vzz_axis": "at 50° to its shortest bond (to C)", "isotope": "14N", "quadrupole_coupling_size_MHz": 3.04, "highest_NQR_line_MHz": 2.92}, "N6": {"Vzz_1e21_V_per_m2": -1.71, "asymmetry": 0.42, "Vzz_axis": "at 60° to its shortest bond (to O)", "isotope": "14N", "quadrupole_coupling_size_MHz": 0.847, "highest_NQR_line_MHz": 0.725}, "N7": {"Vzz_1e21_V_per_m2": -1.62, "asymmetry": 0.37, "Vzz_axis": "at 62° to its shortest bond (to O)", "isotope": "14N", "quadrupole_coupling_size_MHz": 0.8, "highest_NQR_line_MHz": 0.673}, "N8": {"Vzz_1e21_V_per_m2": -7.41, "asymmetry": 0.82, "Vzz_axis": "at 89° to the line to its nearest atom, an H", "isotope": "14N", "quadrupole_coupling_size_MHz": 3.66, "highest_NQR_line_MHz": 3.5}, "N9": {"Vzz_1e21_V_per_m2": -7.83, "asymmetry": 0.91, "Vzz_axis": "at 34° to its shortest bond (to C)", "isotope": "14N", "quadrupole_coupling_size_MHz": 3.87, "highest_NQR_line_MHz": 3.79}}}, "ground_state": {"method": "r²SCAN+rVV10", "program": "dft", "energy_above_hull_meV_per_atom": 479, "magnetic_order": "none"}, "notes_on_the_results": {"notes": ["By Löwdin's projections, N1's p orbital along the axis of Vzz holds 1.54 electrons, and the two across it 1.07 each on average; N3's p orbital along the axis of Vzz holds 1.57 electrons, and the two across it 1.17 each on average; N4's p orbital along the axis of Vzz holds 1.69 electrons, and the two across it 1.28 each on average. These counts move charge from anions to cations, so they compare only between sites with like neighbours, and to about 0.03 electron. In our tests such counts followed large changes of a gradient, but not always those of about 10%.", "Where the asymmetry is near 1, Vzz's sign and axis say little.", "The remaining notes are on the crystal's structure and ground state.", "In our tests on crystals of molecules, so narrow a gap in r²SCAN+rVV10 was typically 25 to 40% narrower than HSE06's, which may itself be too narrow."]}, "run_times": {"this_property": ["r²SCAN+rVV10 single point with electric field gradients (42 atoms, 96 k-points): 23 s on 16 vCPUs (AMD EPYC).", "r²SCAN+rVV10 single point (42 atoms, 96 k-points): 28 s on 16 vCPUs (AMD EPYC).", "Together these used 14 vCPU-minutes."]}}